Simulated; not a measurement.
{"formula": "Fe1.25Ga0.75O3", "space_group": "R-3c", "property": "random alloy", "of": {"alloy": "(Fe1-xGax)2O3", "x": 0.375}, "method": {"name": "r²SCAN+U (U = 2.5 eV on Fe) on a special quasirandom cell of 60 atoms, at 0 K and without the entropy of mixing; the gap is HSE06's without spin–orbit coupling, from that cell's highest filled level to its lowest empty one", "program": "The DFT code, and icet 4.0 for the arrangement", "known_error": "In our tests on 44 magnetic insulators of 3d metals, HSE06 missed the measured gap, mostly an edge of absorption, by 0.7 eV on average, and was usually too wide."}, "notes": ["The gap is that of one small arrangement, whose outermost levels may lie on a few atoms, so it can differ in a larger cell.", "r²SCAN+U can choose the wrong magnetic order for an end member, or give one to a crystal that really has none.", "The distances are means over each shared site's 6 nearest atoms.", "The formation energy is relative to Fe's fitted energy, α-Ga and O₂'s fitted energy."], "structure": {"cell": {"a": 5.035, "c": 13.65}, "sites": [[{"Fe": 0.625, "Ga": 0.375}, "12c", 0, 0, 0.1448], ["O", "18e", 0.3045, 0, 0.25]], "relaxed_in": "r²SCAN+U", "starting_structure": "one between the relaxed Fe2O3 and Ga2O3, both begun in the structure of Fe2O3, which is a measured one from the Crystallography Open Database"}, "values": {"band_gap_eV": 3.46, "mixing_energy_meV_per_atom": 18.2, "interaction_parameter_eV_per_shared_site": 0.195, "formation_energy_eV_per_atom": -1.855, "net_spin_moment_μB_per_atom": null, "mean_sizes_of_spin_moments_in_atomic_spheres_μB": {"Fe": 3.91, "O": 0.08}, "density_g_per_cm3": 5.66, "volume_Å3_per_atom": 9.99, "volume_above_vegards_law_percent": 0.4, "mean_nearest_neighbour_distances_Å": {"Fe–O": 2.03, "Ga–O": 2.01}}, "ground_state": {"method": "r²SCAN+U", "program": "dft", "energy_above_hull_meV_per_atom": 25}, "notes_on_the_results": {"notes": ["Among measured and predicted phases the hull is of Fe2O3 (R-3c) and Ga2O3 (C2/m), and lies 7 meV per atom below the end members in this structure, from which the mixing energy is taken.", "The cell's spins were started in the antiferromagnetic order that was found for Fe2O3. No other start was tried, so a lower state may exist, and a real alloy's spins may be disordered. The mixing energy is taken from each end member's own lowest state, which for Ga2O3 has no moments.", "The cell's net moment of 0.25 μB per atom doesn't count as a value, since it depends on how this one arrangement shares the atoms between the two directions of spin.", "The structure is the supercell's average, in Fe2O3's symmetry, and the atoms lie up to 0.05 Å from its sites. A learned potential took the relaxation's first steps, and DFT finished it."]}, "run_times": {"this_property": ["r²SCAN+U single point, 18 runs: from 4 s (10 atoms, 108 k-points, spin-polarised, light settings) to 15 s (10 atoms, 432 k-points, spin-polarised) on 4 vCPUs, summing to 2.4 min.", "r²SCAN+U relaxation (10 atoms, 108 k-points, spin-polarised, 5 steps): 8 s on 4 vCPUs (Intel Xeon 6975P-C).", "r²SCAN+U relaxation (10 atoms, 108 k-points, spin-polarised, 6 steps): 4 s on 16 vCPUs (AMD EPYC 9R45).", "r²SCAN+U single point with band energies, 3 runs (10 atoms, 432 k-points, spin-polarised): from 12 s (bands at 61 k-points) to 25 s (bands at 94 k-points) on 4 vCPUs, summing to 59 s.", "The learned potential PET-MAD, first guess at the structure, which DFT may not use (10 atoms): 11 s on 4 vCPUs (AMD EPYC).", "r²SCAN single point, 2 runs (10 atoms): 6 s (98 k-points, spin-polarised) and 7 s (432 k-points) on 4 vCPUs (AMD EPYC).", "r²SCAN relaxation (10 atoms, 98 k-points, 5 steps): 6 s on 4 vCPUs (AMD EPYC).", "r²SCAN single point with band energies, 2 runs (10 atoms, 432 k-points): 9 s (bands at 24 k-points) and 13 s (bands at 91 k-points) on 4 vCPUs (AMD EPYC).", "The learned potential PET-OMat, relaxations of the shaken end members, with the choice of their supercell (60 atoms): 22 s on 4 vCPUs (AMD EPYC).", "icet and the learned potential PET-OMat, search for a special quasirandom structure, and its relaxation to start DFT from (60 atoms): 24 s on 4 vCPUs (AMD EPYC).", "r²SCAN+U relaxation (60 atoms, 3×3×3 k-mesh, spin-polarised, 5 steps): 2.0 min on 16 vCPUs (AMD EPYC).", "r²SCAN+U single point (60 atoms, 80 k-points, spin-polarised): 2.7 min on 16 vCPUs (AMD EPYC).", "r²SCAN+U single point with band energies, 3 runs (60 atoms, 80 k-points, spin-polarised): from 3.7 min (bands at 30 k-points) to 5.3 min (bands at 110 k-points) on 16 vCPUs (AMD EPYC), summing to 13 min.", "HSE06 single point with band energies (60 atoms, 12 k-points, bands at 4 k-points, spin-polarised): 2.6 min on 32 vCPUs (AMD EPYC).", "Together these used 6.5 vCPU-hours.", "Its runs, timed or not, include those on its pure end members."]}}